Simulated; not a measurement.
{"formula": "YMn2C2", "space_group": "Fddd", "property": "electric field gradients and quadrupole couplings", "method": {"name": "r²SCAN", "program": "dft", "known_error": "In our tests on 74 crystals, none a known magnet or with a U, 83 quadrupole couplings lay typically 10% from the measured ones, but small ones can be far off, and in four salts with nearly degenerate d orbitals Fe's Mössbauer splittings were mostly 1.6 to 3 times too large."}, "notes": ["The gradients are for atoms at rest. Vzz is the tensor's principal value of largest size. A coupling is the size of eQVzz/h, for the isotope's tabulated quadrupole moment Q (Stone, IAEA, INDC(NDS)-0833, 2021).", "The gradients are those of the magnetic state, whose order, uneven filling of the orbitals or slight distortion can give a site a gradient or an asymmetry that the structure's symmetry forbids. Where it makes a site's atoms differ, the largest is given. An NQR line leaves out the hyperfine field of that order, which would split it.", "The remaining notes are on the crystal's structure and ground state.", "r²SCAN can give a metal moments that are too large, or that the real one lacks, and can choose the wrong order."], "caution": "Some of these results are doubtful; see the notes after them.", "structure": {"origin_choice": 2, "cell": {"a": 6.29, "b": 8.584, "c": 8.828}, "sites": [["Y", "8a", 0.125, 0.125, 0.125], ["Mn", "16g", 0.125, 0.125, 0.49], ["C", "16f", 0.125, 0.426, 0.125]], "relaxed_in": "r²SCAN", "starting_structure": "a calculated one from the Open Quantum Materials Database"}, "values": {"sites": {"Y": {"Vzz_1e21_V_per_m2": -7.32, "asymmetry": 0.42}, "Mn": {"Vzz_1e21_V_per_m2": 2.92, "asymmetry": 0.59, "Vzz_axis": "at 61° to its shortest bond (to C)", "isotope": "55Mn", "quadrupole_coupling_size_MHz": 23.3, "highest_NQR_line_MHz": 6.61}, "C": {"Vzz_1e21_V_per_m2": -1.62, "asymmetry": 0.91}}}, "ground_state": {"method": "r²SCAN", "program": "dft", "energy_above_hull_meV_per_atom": 69, "magnetic_order": "antiferromagnetic"}, "notes_on_the_results": {"notes": ["By Löwdin's projections, Mn's d orbitals hold 5.75 electrons, and dxy + dx²−y² − (dxz + dyz)/2 − dz² is −0.07, with z along the axis of Vzz. These counts move charge from anions to cations, so they compare only between sites with like neighbours, and to about 0.03 electron. A positive imbalance makes Vzz more positive, but uneven p orbitals, which aren't counted, often outweigh it.", "At Y and C, a coarser mesh of k-points may change the gradient by up to a quarter, or by 0.04 × 10²¹ V/m² where it is small.", "Where the asymmetry is near 1, Vzz's sign and axis say little."]}, "run_times": {"this_property": ["r²SCAN single point with electric field gradients, 2 runs (10 atoms, spin-polarised): 2.4 min (12×12×12 k-mesh) and 3.7 min (16×16×16 k-mesh) on 16 vCPUs (AMD EPYC).", "r²SCAN single point (10 atoms, 720 k-points, spin-polarised): 72 s on 16 vCPUs (AMD EPYC).", "Together these used 2.0 vCPU-hours."]}}